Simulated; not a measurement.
{"property": "binding of a point defect to a dislocation", "host": "GaN", "host_structure": "wurtzite", "dislocation": "threading screw (c-type) dislocation", "burgers_vector": "[0001], 5.18 Å long", "line": "[0001]", "form": "a bonding that the learned potential proposed", "defect": "interstitial Cu", "series": ["Interstitials at the threading screw (c-type) dislocation in GaN, by defect", "Interstitial Cu at the dislocations of GaN, by dislocation"], "definition": "The defect's energy in the perfect crystal less that at its best place found at the core, each over the same cell without it, so that a positive value means attraction. The defect is defined by the atoms added and removed, and may take any shape. The main value has the Fermi level at the middle of each method's own gap, and on each side the charge that HSE06 makes stable there, among those found. The cores' own bands keep their filling.", "cell": "A periodic cell of 672 atoms, 10.4 Å long along the line, has two straight dislocations of opposite sign. Each lies 18 Å from the nearest other, and the cell was strained to cancel its mean stress, except along the line. One dislocation takes the defect.", "method": "Plane-wave PAW DFT in our DFT code, at 0 K, with no vibrations or spin–orbit coupling. Every run has a cutoff of 330 eV (the middle of its fade, and below the program's default for many elements) and Gaussian smearing of 0.01 eV. r²SCAN relaxed the structures, at its own lattice. The values in HSE06 and a dielectric-dependent r²SCAN hybrid (18.4% exact exchange, which is 1/ε∞ in r²SCAN) are single points on those. Each supercell's energy follows our DFT code's search for lower electronic states, magnetic ones included. The reference is a perfect supercell of 672 atoms with the same length along the line. Forces are under 0.02 eV/Å, at the k-point (¼, ¼, ¼). Charged cells have Kumagai and Oba's correction, with r²SCAN's static permittivity (a mean of 9.9), and the two cells are aligned by the potential at the atoms farthest from the cores. A charge counts only where our own test finds its carriers bound to the defect, and not spread through the cell or along a core. A carrier that only a hybrid's own relaxation would trap is missed.", "search": "At the core the learned potential PET-MAD made 96 relaxations, from unlike hollows and other places and from random leaps. At each charge of the main search another learned potential relaxed 76 starts. In 320 more in all, the interstitial had changed places with a near atom. DFT relaxed 43 structures: the lowest of those, and at other charges its own lowest and some with a bond opened. The perfect crystal was searched likewise, with 6 in DFT.", "known_errors": "This kind of calculation missed its small check against measurements. In Si, r²SCAN binds neutral O 44% and neutral B 90% more strongly than measured, and neutral Au 53% more weakly, though measurements average over sites. A weaker check of sites, mostly against images of nitride alloys, passed with 9 of 10: in eight cases in GaN, AlN and diamond (four from one experiment) r²SCAN puts the solute on the observed side of the core, as its size alone would, and in GaN it picks the dislocation that gathers more Al, but not the one that gathers more Mg. Binding energies in other hosts, and the charge levels, are unchecked. In 15 repeats, a cell with 1.8 times the atoms changed r²SCAN's binding by 0.025 eV (3%) on average, and by up to 0.08 eV (20%) for a charged dopant in GaAs. In 5, a longer line changed it by 0.016 eV (1%) on average. In 29 random cases, two searches from different seeds, one twice as wide and neither with exchanges of atoms, gave main values within 0.05 eV in 25. For a vacancy and an interstitial in SiC they differed by 0.6 and 0.7 eV (19 and 66%). In 6 cases the energy at some charge differed by over 0.1 eV, so the other charges and the levels are less sure. On 67 bindings in 14 semiconductors, r²SCAN in VASP differed by 0.024 eV (2%) on average, and at most by 0.18 eV (43%), for Cu in InP. That leaves out five in which VASP ended in another spin state, and those in which it gave no value. In 58 tests of r²SCAN, PBEsol and RPBE on small cells, these settings gave forces within 0.5% of those at 600 eV with the default cores.", "charge": {"at_the_core": 1, "in_the_perfect_crystal": 1}, "binding_energy_eV": {"r²SCAN": 3.39, "HSE06": 3.18, "dielectric-dependent r²SCAN hybrid": 3.34}, "agreement": "All find attraction. They span 0.21 eV, or 6% of their mean size.", "second_code": {"about": "r²SCAN single points on the same structures and k-points, in VASP at 520 eV with its own PAW files and from the same starting moments, with the charge +1 on both sides.", "binding_eV": {"VASP": 3.32, "our DFT code": 3.39}}, "by_charge": {"+3": {"r²SCAN at the core": "leaves holes in a band", "r²SCAN in the perfect crystal": "leaves holes in a band"}, "+2": {"r²SCAN at the core": "leaves holes in a band", "r²SCAN in the perfect crystal": "not calculated"}, "+1": {"r²SCAN at the core": "2 N at 1.80–1.83 Å, 0.0 μB", "r²SCAN in the perfect crystal": "3 N + 6 Ga at 1.99–2.41 Å, 0.0 μB", "binding_eV": {"r²SCAN": 3.39, "HSE06": 3.18}}, "0": {"r²SCAN at the core": "3 N at 1.92–2.01 Å, 1.0 μB", "r²SCAN in the perfect crystal": "leaves electrons in a band"}, "−1": {"r²SCAN at the core": "3 N at 1.94–2.14 Å, 0.0 μB", "r²SCAN in the perfect crystal": "leaves electrons in a band"}, "−2": {"r²SCAN at the core": "3 N + 2 Ga at 1.97–2.45 Å, 1.0 μB, but not stable while the clean core is neutral, so the core itself may hold these carriers", "r²SCAN in the perfect crystal": "not calculated"}, "−3": {"r²SCAN at the core": "4 N + 1 Ga at 2.02–2.52 Å, 0.0 μB, but not stable while the clean core is neutral, so the core itself may hold these carriers", "r²SCAN in the perfect crystal": "not calculated"}}, "charge_levels": {"about": "Transitions between the charges that count, in eV above the perfect crystal's valence edge, so with no shallow, hydrogen-like ones. HSE06 has only the charges that r²SCAN makes stable in or near its gap, at the core or in the crystal. The core's are given only within the window in which the clean core stays neutral, as judged by the clean array's bands and by opening a bond to trap two carriers, with like trials of one.", "r²SCAN": {"crystal's_gap": 2.37, "in_the_perfect_crystal": "none found", "window": [1.02, 2.25], "at_the_core": {"+1/−1": 1.64}, "binding_eV_with_the_Fermi_level_at_the_window's_ends": [3.39, 4.62]}, "HSE06": {"crystal's_gap": 3.21, "in_the_perfect_crystal": "none found", "window": [1.36, 3.07], "at_the_core": {"+1/−1": 2.15}, "binding_eV_with_the_Fermi_level_at_the_window's_ends": [3.18, 5.01]}}, "by_place": {"about": "r²SCAN's binding at each unlike place that it relaxed, with the charge +1 there and in the perfect crystal. It leaves out 1 where the defect didn't hold that charge or the other dislocation changed, which may be lower.", "columns": ["x from the core's middle (Å)", "y", "the clean site's volume (% over the crystal's)", "nearest atoms", "binding (eV)"], "rows": [[1.0, 0.1, 0.1, "2 N at 1.80–1.83 Å", 3.39], [0.1, -0.1, -1.3, "2 N at 1.84 Å", 3.0], [2.3, 0.8, 1.0, "3 N + 1 Ga at 1.88–2.26 Å", 2.84], [0.2, 0.1, 1.9, "3 N at 1.80–1.96 Å", 2.76], [-0.7, 0.6, -0.1, "3 N at 1.84–1.92 Å", 1.97]]}, "structures_in_r²SCAN": {"about": "Of the main states. Atoms are given in Å from the guest, with z along the line, and at the core y normal to {1-100}. The crystal's nearest neighbours are 1.95 Å apart. An interstitial's clean site is the six nearest atoms of the clean cell. A Löwdin charge depends on its basis, and suits only a comparison of the two places.", "clean_core": {"period_ang": 5.18, "in_5.18_ang_of_line": {"rings_of_3_4_5_or_7_atoms": {"4": 2, "7": 12}, "atoms_without_their_four_usual_neighbours": {"Ga bonded to 1 Ga and 3 N": 2, "N bonded to 3 Ga and 1 N": 2}}, "shortest_and_longest_bonds_ang": {"Ga–N": [1.88, 2.18], "Ga–Ga": [2.25, 2.25], "N–N": [1.48, 1.48]}, "least_and_greatest_bond_angle_deg": [73, 135]}, "at_the_core": {"ang_from_the_core's_middle": 1.0, "clean_site's_Voronoi_volume_percent_over_the_crystal's": 0.1, "electron's_potential_energy_at_the_clean_site_over_the_far_atoms'_eV": -0.29, "nearest_atoms": "2 N at 1.80–1.83 Å", "host_atoms_that_moved_over_0.3_bonds": 0, "Lowdin_charge_e": 1.0, "moment_added_to_the_cell_muB": 0.0, "charge_correction_eV": 0.05, "atoms": ["Cu 0.00 0.00 0.00", "N 0.91 -0.29 -1.53", "N -1.13 -0.54 1.33", "Ga -0.85 -1.12 -2.00", "Ga 0.80 2.30 0.27", "Ga 1.20 0.41 2.10", "N -2.41 0.09 0.99", "Ga -2.49 0.22 -1.02", "Ga -0.77 -2.56 0.79", "N 2.51 -0.65 1.13", "Ga 2.54 -0.90 -0.87", "N -0.93 2.98 0.04", "N 0.82 2.28 2.17", "Ga -2.40 2.04 1.18", "Ga 0.91 0.17 -3.35"]}, "in_the_perfect_crystal": {"nearest_atoms": "3 N + 6 Ga at 1.99–2.41 Å", "host_atoms_that_moved_over_0.3_bonds": 0, "Lowdin_charge_e": 0.98, "moment_added_to_the_cell_muB": 0.0, "charge_correction_eV": 0.05, "atoms": ["Cu 0.00 0.00 0.00", "N 0.00 -1.90 0.60", "N 1.64 0.95 0.60", "N -1.64 0.95 0.60", "Ga 1.70 -0.98 1.31", "Ga -1.70 -0.98 1.31", "Ga 0.00 1.97 1.31", "Ga 0.00 -1.92 -1.45", "Ga 1.66 0.96 -1.45", "Ga -1.66 0.96 -1.45", "N 1.60 -0.92 -2.02", "N -1.60 -0.92 -2.02", "N 0.00 1.85 -2.02"]}}, "run_times": ["r²SCAN relaxation of the host alone in the dipole's cell, with a search for lower electronic states, in our DFT code (672 atoms): 733 s on 32 vCPUs (AMD EPYC).", "a search of a defect's sites and shapes, with the learned potential PET-MAD, 2 runs (672 atoms): 449 to 607 s each on 16 vCPUs (AMD EPYC).", "r²SCAN relaxation of the defect in the dipole's cell, with a search for lower electronic states, in our DFT code, 20 runs (673 atoms): 1,222 to 3,222 s each on 32 vCPUs (AMD EPYC, Intel Xeon).", "relaxations with a learned potential, and not DFT, 17 runs (673 atoms): 9 to 39 s each on one shared H100.", "r²SCAN relaxation of the defect in the dipole's cell, with a search for lower electronic states, in our DFT code, 23 runs (673 atoms): 55 to 852 s each on one H100.", "r²SCAN relaxation of the host after the guest has left, in the dipole's cell, with a search for lower electronic states, in our DFT code, 8 runs (672 atoms): 49 to 96 s each on one H100.", "HSE06 single point of the defect in the dipole's cell, with a search for lower electronic states, in our DFT code, 3 runs (673 atoms): 105 to 108 s each on one H100.", "HSE06 single point of the host alone in the dipole's cell, with a search for lower electronic states, in our DFT code (672 atoms): 83 s on one H200.", "r²SCAN relaxation of carriers that the clean core traps, in the dipole's cell, with a search for lower electronic states, in our DFT code, 8 runs (672 atoms): 875 to 9,835 s each on 32 vCPUs (AMD EPYC, AMD EPYC 9755, Intel Xeon).", "HSE06 single point of carriers that the clean core traps, in the dipole's cell, with a search for lower electronic states, in our DFT code (672 atoms): 83 s on one H200.", "HSE06 single point of carriers that the clean core traps, in the dipole's cell, with a search for lower electronic states, in our DFT code, which lacked memory, which ended unfinished, 2 runs: 1,740 to 2,451 s each on 60 vCPUs (AMD EPYC).", "HSE06 single point of carriers that the clean core traps, in the dipole's cell, with a search for lower electronic states, in our DFT code, 2 runs (672 atoms): 4,085 to 4,305 s each on 32 vCPUs (Intel Xeon).", "dielectric-dependent r²SCAN hybrid single point of the defect in the dipole's cell, with a search for lower electronic states, in our DFT code (673 atoms): 129 s on one H100.", "dielectric-dependent r²SCAN hybrid single point of the host alone in the dipole's cell, with a search for lower electronic states, in our DFT code (672 atoms): 111 s on one H100.", "r²SCAN relaxation of the host alone in the perfect supercell, with a search for lower electronic states, in our DFT code (672 atoms): 531 s on 32 vCPUs (AMD EPYC).", "r²SCAN relaxation of the defect in the perfect supercell, with a search for lower electronic states, in our DFT code, 6 runs (673 atoms): 1,028 to 2,103 s each on 32 vCPUs (AMD EPYC, Intel Xeon).", "HSE06 single point of the defect in the perfect supercell, with a search for lower electronic states, in our DFT code (673 atoms): 80 s on one H200.", "HSE06 single point of the host alone in the perfect supercell, with a search for lower electronic states, in our DFT code (672 atoms): 81 s on one H100.", "dielectric-dependent r²SCAN hybrid single point of the defect in the perfect supercell, with a search for lower electronic states, in our DFT code (673 atoms): 114 s on one H200.", "dielectric-dependent r²SCAN hybrid single point of the host alone in the perfect supercell, with a search for lower electronic states, in our DFT code (672 atoms): 99 s on one H200."]}